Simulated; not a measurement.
{"formula": "BaSr2As2", "space_group": "P-3m1", "property": "point defect", "of": {"defect": "Ho on Sr's site"}, "method": {"name": "r²SCAN+rVV10 supercell at one k-point, searched from several starting structures in PBEsol, corrected for its size, and set against HSE06's band edges, with the 4f electrons of Ho held in the core, as many as Ho³⁺ has", "program": "VASP 6.6.1, with our DFT code for the band edges and the permittivity, and pydefect 0.10.1 for the correction", "known_error": "This sort of defect wasn't checked systematically, but donors' levels deeper than 0.1 eV were 0.4 eV from measured ones on average, and anion vacancies' 0.6 eV; any level at which the 4f shell of Ho gains or loses an electron is missing, and so is any charge that needs one; formation energies were 0.5 eV off for Schottky and Frenkel pairs, nearly all in halides, and a like calculation of neutral oxygen vacancies was 0.8 eV off."}, "notes": ["Charges from +1 to −1 were calculated, in a supercell of 50 atoms whose images lie 11.9 Å apart. There, at one mean-value k-point, away from Γ, VASP relaxed ten defect structures with PBEsol, and then, with r²SCAN+rVV10, the best at each charge that the defect held. A relaxation stops, often at its first step in the second functional, once it is predicted to gain under 4 meV more in the first or 8 meV in the second, and that gain is counted. One that runs out of steps may have up to 50 meV left. The size correction (after Kumagai and Oba) uses a static permittivity of 13.6 to 15.8 by axis.", "Only the nearest neighbours are listed, so longer bonds may be left out.", "The remaining notes are on the crystal's structure and ground state.", "The gap in r²SCAN+rVV10 is typically 20 to 30% too narrow, by our tests."], "caution": "Some of these results are doubtful; see the notes after them.", "values": {"host_band_gap_eV": 2.02, "stable_charges": [1, 0], "transition_levels": [{"charges": "+1/0", "above_valence_band_eV": 1.98, "below_conduction_band_eV": 0.04, "kind": "shallow donor"}], "formation_energy_with_fermi_level_at_valence_band_top_eV": {"+1": -0.74, "0": 1.25}, "formation_energy_with_fermi_level_in_mid_gap_eV": 0.28, "growth_for_these_energies": {"favours_the_defect": "most", "chemical_potentials_from_elements_at_0_K_eV": {"Ho": -1.48, "Sr": -0.81}, "in_equilibrium_with": ["solid Ba₃As₂ (structure by analogy)", "solid Sr₃As₂ (structure by analogy)", "solid Ba₂₀As₁₃ from the Materials Project", "solid HoAs from the Materials Project"]}}, "structure": {"cell": {"a": 5.116, "c": 7.905}, "sites": [["Ba", "1a", 0, 0, 0], ["Sr", "2d", "1/3", "2/3", 0.3496], ["As", "2d", "1/3", "2/3", 0.7591]], "relaxed_in": "r²SCAN+rVV10", "starting_structure": "a calculated one from the Alexandria database"}, "ground_state": {"method": "r²SCAN+rVV10", "program": "our DFT code", "energy_above_hull_meV_per_atom": 2, "magnetic_order": "none"}, "notes_on_the_results": {"notes": ["Aligned by the mean electrostatic potential, HSE06's valence-band top lies 0.21 eV below r²SCAN+rVV10's, and its conduction-band bottom 0.15 eV above r²SCAN+rVV10's, whose gap is 1.67 eV with the supercell's settings. Unless it is said below, a deep level stays put while those edges move, so its depth changes by that edge's shift.", "The level (+1/0) is shallow: no deeper state of its electron was found by a search that began in PBEsol, and a hydrogen-like model with a calculated band mass of 0.67 free-electron masses binds it by roughly 0.044 eV.", "At a charge of +1, it has 4 As at 2.82 to 2.87 Å, where Sr had 4 As at 3.08 to 3.24 Å.", "These energies put the crystal 2 meV per atom above its competing phases of other formulas, which is within the functional's error, so it is taken as level with them, which narrows the chemical potentials' range or fixes them.", "The 4f electrons of Ho are held in the core, so any band edge, level or trapping that they would bring is left out. At a charge of −1 the extra electrons spread widely from each of the search's usual starting structures that settled in PBEsol, whose conduction band lies too low. So four distorted starting structures were relaxed again at a k-point where that band lies 0.20 eV higher. None gave a settled structure with those electrons localised in the gap. A DX centre isn't ruled out.", "With the Fermi level less than 0.74 eV above the valence-band top its energy is below zero, so it would form until it had pushed the Fermi level back."]}, "run_times": {"this_property": ["Our DFT code, r²SCAN single point, 2 runs (5 atoms): 7 s (75 k-points) and 9 s (288 k-points) on 4 vCPUs (AMD EPYC).", "Our DFT code, r²SCAN single point with band energies, 4 runs (5 atoms, 75 k-points): from 8 s (bands at 21 k-points) to 12 s (bands at 61 k-points) on 4 vCPUs (AMD EPYC), summing to 38 s.", "Our DFT code, HSE06 single point with band energies (5 atoms, 75 k-points, bands at 3 k-points): 32 s on 16 vCPUs (AMD EPYC).", "Our DFT code, r²SCAN single point with band energies (5 atoms, 144 k-points, bands at 4 k-points): 6 s on 4 vCPUs (AMD EPYC).", "Our DFT code, r²SCAN DFPT Γ-point phonons, permittivity and Born charges with their ground state (5 atoms, 108 k-points, further k-points of its own for the field's response): 24 s on 16 vCPUs (AMD EPYC).", "pydefect, finite-size charge corrections, 9 runs: 2 to 4 s each on 4 vCPUs (Intel Xeon), summing to 24 s.", "Its runs, timed or not, include those on the perfect crystal, and any on an element, but not those behind its hull of competing phases."]}}